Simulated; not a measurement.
{"formula": "CrFe2Ir9", "space_group": "P4/mmm", "property": "plasma frequency and Fermi velocity", "method": {"name": "r²SCAN", "program": "The DFT code and BoltzTraP2 26.3.1", "known_error": "In our tests on 28 metals, its plasma frequencies missed the measured ones by 13% in the median and were mostly too high, most of all in the magnets Fe and FeSn, at 1.7 and 2.6 times the measured."}, "notes": ["BoltzTraP2 interpolated the bands from 7776 irreducible k-points. The sums over the Fermi surface are at 300 K, without spin–orbit coupling. The plasma frequency is Drude's, unscreened. All electrons are taken to have one mean free path λ, which isn't calculated. Correlations that make electrons heavier are left out.", "These are the figures of the magnetic order that is given, and can change much with that order.", "The remaining notes are on the crystal's structure and ground state.", "r²SCAN puts the magnetic metals Cr, Fe and Co too low in energy beside many of their compounds, so one that has been made can seem unstable, most of all where that element is among its competing phases.", "r²SCAN can give a metal moments that are too large, or that the real one lacks, and can choose the wrong order."], "structure": {"cell": {"a": 3.81, "c": 11.398}, "sites": [["Cr", "1a", 0, 0, 0], ["Fe", "2g", 0, 0, 0.3372], ["Ir", "1c", 0.5, 0.5, 0], ["Ir", "2e", 0, 0.5, 0.5], ["Ir", "2h", 0.5, 0.5, 0.3323], ["Ir", "4i", 0, 0.5, 0.1649]], "relaxed_in": "r²SCAN", "starting_structure": "a calculated one from the Alexandria database"}, "values": {"plasma_frequency_eV": 3.97, "rms_fermi_velocity_1e5_m_per_s": 3.01, "resistivity_times_mean_free_path_1e-16_ohm_m2": 10.9, "lowest_plasma_frequency_eV": 3.07, "highest_plasma_frequency_eV": 4.35, "resistivity_times_mean_free_path_along_best_axis_1e-16_ohm_m2": 9.08, "resistivity_times_mean_free_path_along_worst_axis_1e-16_ohm_m2": 18.4}, "ground_state": {"method": "r²SCAN", "program": "dft", "energy_above_hull_meV_per_atom": 24, "magnetic_order": "antiferromagnetic"}, "notes_on_the_results": {"notes": ["The plasma frequency is 4.35 eV in the ab plane and 3.07 along c, with a root mean square of 3.97. On their own k-mesh, these sums have 0.92 states per eV and atom at the Fermi level.", "The resistivity times λ is 9.08 × 10⁻¹⁶ Ω m² in the ab plane and 18.4 along c, with a harmonic mean of 10.9."]}, "run_times": {"this_property": ["r²SCAN single point with band energies, 67 runs (24 atoms, 324 k-points, spin-polarised): from 45 s (bands at 42 k-points) to 2.8 min (bands at 235 k-points) on 16 vCPUs, summing to 2.3 h.", "BoltzTraP2, band interpolation and Boltzmann transport, 6 runs (24 atoms): from 8 s (56 bands, 42 irreducible k-points) to 98 s (58 bands, 2,825 irreducible k-points) on 4 vCPUs (AMD EPYC), summing to 2.7 min.", "BoltzTraP2, band interpolation and Boltzmann transport (24 atoms, 58 bands, 7,776 irreducible k-points): 6.7 min on 32 vCPUs (Intel Xeon).", "Together these used 40 vCPU-hours."]}}